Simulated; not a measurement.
{"formula": "As", "space_group": "R-3m", "property": "the elastic constants, and the bulk, shear and Young's moduli, in HSE06+D3", "method": {"name": "small strains in HSE06, starting from the crystal as relaxed in HSE06+D3", "program": "dft", "run_in": "HSE06+D3", "as_run": ["The DFT code strained the relaxed crystal in HSE06+D3. Its stresses are corrected for a coarse k-mesh by runs of r²SCAN+rVV10. r²SCAN+rVV10 has next to no gap there, so a second coarse mesh checks that correction."], "by_quantity": ["bulk modulus: HSE06+D3, Hill's mean"], "in_general": "The crystal is relaxed in HSE06, with D3 dispersion if its ground state is in HSE06+D3 or has layers, chains or molecules, and strained slightly along each independent direction, in its magnetic order. Each cell's atoms are relaxed on a coarse k-mesh, and r²SCAN's change of stress on a fine one corrects for that, except in magnetic, correlated or nearly gapless insulators. The moduli are Hill's means at 0 K. The DFT code relaxes the crystal and each strained cell's atoms, and gives the stresses. Our own scripts combine them and fit the constants."}, "notes": ["The DFT code strained the relaxed crystal in HSE06+D3. Its stresses are corrected for a coarse k-mesh by runs of r²SCAN+rVV10. r²SCAN+rVV10 has next to no gap there, so a second coarse mesh checks that correction."], "caution": "Some of these results are doubtful; see the notes after them.", "structure": {"cell": {"a": 3.728, "c": 10.044}, "sites": [["As", "6c", 0, 0, 0.2296]], "relaxed_in": "HSE06+D3", "starting_structure": "a measured one from the Crystallography Open Database"}, "values": {"bulk_modulus_in_HSE06+D3_in_GPa": 64, "shear_modulus_in_HSE06+D3_in_GPa": 53, "Young's_modulus_in_HSE06+D3_in_GPa": 124}, "notes_on_the_results": {"notes": ["Elastic constants in GPa (atoms relaxed under strains of about 2%, x along a and y in the plane of a and b): C₁₁ = 176, C₁₂ = 44.8, C₁₃ = 32.4, C₃₃ = 68.3, C₄₄ = 72.4, C₁₄ = −38.6.", "A polycrystal, by Hill's mean: bulk modulus 64.1 GPa, shear modulus 52.8 GPa, Young's modulus 124 GPa, Poisson's ratio 0.18. The crystal is so anisotropic that the mean is only a rough guide, since Reuss's and Voigt's bounds put the shear modulus between 42.6 and 62.9 GPa.", "With 2,000 k-points on the coarse mesh in place of 1,331, the bulk and shear moduli are 64.2 and 53.3 GPa, and single strains' stiffnesses move by up to 2%.", "Held at HSE06+D3's lattice and not its own, and with its atoms relaxed, r²SCAN+rVV10 gives a bulk modulus of 70.4 GPa and a shear modulus of 48.7 GPa."], "on_the_method": {"caveats": ["With 2,000 k-points on the coarse mesh in place of 1,331, the bulk and shear moduli are 64.2 and 53.3 GPa, and single strains' stiffnesses move by up to 2%."]}}, "run_times": {"this_calculation": ["r²SCAN+rVV10 relaxation in a fixed cell for the elastic constants, 5 runs (2 atoms, 22×22×22 k-mesh): from 12 s (3 steps) to 64 s (4 steps) on 16 vCPUs, summing to 3.1 min.", "HSE06+D3 relaxation in a fixed cell for the elastic constants, 4 runs (2 atoms, 11×11×11 k-mesh): from 2.7 min (3 steps) to 5.2 min (4 steps) on 16 vCPUs (AMD EPYC), summing to 15 min.", "r²SCAN+rVV10 single point for the elastic constants, 8 runs (2 atoms): from 6 s (2,000 k-points) to 10 s (11×11×11 k-mesh) on 4 vCPUs, summing to 63 s.", "r²SCAN+rVV10 single point for the elastic constants, 4 runs (2 atoms, 22×22×22 k-mesh): 7 to 19 s each on 16 vCPUs, summing to 44 s.", "HSE06+D3 single point for the elastic constants, 4 runs (2 atoms, 2,000 k-points): 2.5 to 5.0 min each on 16 vCPUs, summing to 13 min.", "Together these used 8.6 vCPU-hours."]}}